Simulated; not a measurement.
{"formula": "Sr2AgGa3Al4", "space_group": "P-4m2", "property": "optical response and colour of a metal", "method": {"name": "r²SCAN", "program": "dft", "known_error": "In our tests on 21 metals, its reflectance near 633 nm missed the measured one by 4 percentage points in the median, but by 19 to 28 in copper, TiN and AuAl₂, and in an earlier test by 38 in VN."}, "notes": ["The spectrum is that of independent particles, without local fields or spin–orbit coupling. The free electrons' damping isn't calculated, but taken as 0.1 eV. The transitions between bands are smeared by 0.1 eV, and their lifetimes, which would smooth peaks and dips, are left out.", "A reflectance is a flat surface's at normal incidence, and the colour is that of its mirror reflection in daylight. They and ε are means over polarisations. The film is free-standing and has that mean ε, and the sunlight is AM1.5G. The sphere is far smaller than the wavelength, and a value for a range is a mean over photon energy.", "The lowest plasmon is taken as the first energy at which ε₁ rises through zero with an ε₂ under 2, or under 5 if that zero is sharp. The strongest peak of energy loss can lie far higher. Over 8 eV ε₁ often grazes zero, so the plasmon can be many eV wide, and another zero could have counted. Its energy hasn't been tested against measurement."], "values": {"unscreened_plasma_energy_of_free_electrons_eV": 4.11, "least_unscreened_plasma_energy_over_polarisations_eV": 1.92, "polarisation_of_plasmon_and_onset": "across c", "lowest_plasmon_eV": 12.83, "interband_onset_eV": null, "reflectance_percent": {"450 nm": 59, "550 nm": 57, "633 nm": 54, "650 nm": 52}, "permittivity_at_633_nm": {"ε1": 9.6, "ε2": 25}, "interband_ε2": {"0.5 eV": 36, "0.75 eV": 31, "1 eV": 21, "1.25 eV": 26, "1.5 eV": 21, "2 eV": 27, "3 eV": 21, "5 eV": 5.0}, "colour_CIELAB": {"L*": 80, "a*": 0, "b*": -2, "C*": 2}, "sunlight_absorbed_by_an_opaque_piece_percent": 41, "daylight_through_a_10_nm_film_percent": 16, "width_of_hyperbolic_range_eV": 0.23, "absorption_of_a_small_sphere_in_water_um2_per_um3": {"400 to 700 nm": 10, "700 to 1350 nm": 5.8}, "mean_interband_ε2_from_800_to_2500_nm": 27}, "structure": {"cell": {"a": 4.36, "c": 11.153}, "sites": [["Sr", "2g", 0, 0.5, 0.2492], ["Ag", "1a", 0, 0, 0], ["Ga", "1b", 0.5, 0.5, 0], ["Ga", "2g", 0, 0.5, 0.6369], ["Al", "1c", 0.5, 0.5, 0.5], ["Al", "1d", 0, 0, 0.5], ["Al", "2g", 0, 0.5, 0.8689]], "relaxed_in": "r²SCAN", "starting_structure": "a calculated one from the Alexandria database"}, "ground_state": {"method": "r²SCAN", "program": "dft", "energy_above_hull_meV_per_atom": 21, "magnetic_order": "none"}, "notes_on_the_results": {"notes": ["The free electrons' plasma energy is 4.11 eV (4.8 across c and 1.9 along c). The plasmon is given for light polarised across c, where the crystal conducts best. That polarisation's ε₁ first rises through zero at 1.45 eV, but with an ε₂ of 15 that is too damped to count as a plasmon. The lowest zero that is sharp, or has little loss, is the plasmon at 12.83 eV.", "Up to 8 eV, the mean ε₂ of the transitions between bands has a local peak of 29 at 2.1 eV. For light polarised across c, the ε₂ of the transitions between bands is already over 1 at 0.3 eV, the lowest energy that is looked at, so no onset is given. A clear window, in which it stays under 1 just above the plasmon, is looked for only where the plasmon lies under 5 eV.", "At 633 nm, depending on the polarisation, it reflects 52% across c and 57% along c, a contrast of 4 points by the unrounded values.", "Between 0.5 and 5 eV, a small sphere of it in water absorbs with its most prominent peak at 1.48 eV, where its cross-section for each volume is 7.9 μm² per μm³ and ε is 1.1 + 15i for the polarisation that absorbs most. By 5 eV that cross-section has risen further, to 96. The sphere's plasmon needs ε₁ near −3.5 and a small ε₂.", "From 0.44 eV to 0.67 eV the crystal is hyperbolic: ε₁ is negative for one polarisation and positive for another, and in both larger in size than ε₂. The loss matters least at 0.49 eV, where ε is −76 + 63i across c and 28 + 24i along c. Its lower end is set by the positive ε₁, and just beyond it ε is 22 + 23i along c. Its upper end is set by the negative ε₁, and just beyond it ε is −41 + 41i across c."]}, "run_times": {"this_property": ["r²SCAN single point with independent-particle optics (10 atoms, 294 k-points, 147-point k-mesh for the optics, 117 bands, k·p interpolation between the k-points): 87 s on 4 vCPUs (AMD EPYC)."]}}